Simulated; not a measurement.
{"title": "N₂(g) → N₂*, at an atom of a step's edge and the lower terrace's nearest (bare C and bare Si) on otherwise H-covered 4H-SiC(0001) with bilayer steps", "sort": "addition to dangling bonds", "process": "epitaxy on 4H-SiC from the vapour, or its doping, pretreatment or contamination", "equation": "N₂(g) → N₂*", "surface": "H-covered 4H-SiC(0001) with bilayer steps: the face that ends in Si, with a strip of the top bilayer, four zigzag chains wide, that runs along ⟨11-20⟩ and repeats every eight. The slab is two atomic layers thinner between the strips. The site is at the edge that ends in atoms with one dangling bond each. At the other edge, a top atom of Si is bonded to the lower terrace, and one of C bears two H. The terraces are far narrower than an off-axis wafer's, and only one of the polytype's two sorts of bilayer is on top. Each dangling bond bears H, except at the reacting site. The site is an atom of a step's edge and the lower terrace's nearest (C and Si), which are bare. What it costs to uncover a site isn't counted. In the equation, * marks a group on the surface.", "molecules": ["nitrogen"], "series": [{"series": "addition to dangling bonds, as the reaction changes (crystal: 4H-SiC; face: (0001) with bilayer steps; cover of the other sites: H; at an atom of a step's edge and the lower terrace's nearest (bare C and bare Si))", "what_changes": "the reaction", "here": "N₂(g) → N₂*"}, {"series": "addition to dangling bonds, as the site changes (reaction: N₂(g) → N₂*; crystal: 4H-SiC; face: (0001) with bilayer steps; cover of the other sites: H)", "what_changes": "the site", "here": "at an atom of a step's edge and the lower terrace's nearest (bare C and bare Si)"}, {"series": "addition to dangling bonds, as the face changes (reaction: N₂(g) → N₂*; crystal: 4H-SiC; cover of the other sites: H; site: an atom of a step's edge and the lower terrace's nearest)", "what_changes": "the face", "here": "(0001) with bilayer steps, at an atom of a step's edge and the lower terrace's nearest (bare C and bare Si)"}], "method": {"slab": "The slab has 6 atomic layers, and was built at the bulk's r²SCAN+rVV10 lattice constants. Its lowest two layers are held, as is the underside's ending of H. The top's reconstruction and cover were chosen, and weren't tested against others. For this record DFT relaxed all but the 96 held atoms of the slab's 222 (Si₈₀C₈₀H₆₂), in a periodic cell of 12.30 by 21.30 Å at 90° (2.62 nm²) that is 22.5 Å high.", "dft": "Plane-wave PAW DFT in our DFT code, with a cutoff of 510 eV (around which the plane waves fade out), the single k-point (0.25, 0.25), Gaussian smearing of 0.02 eV and a dipole correction. Each gas is one molecule in a box, at the same cutoff. Structures were converged on r²SCAN+rVV10's own forces, to 0.03 eV/Å unless a doubt says otherwise, by our optimiser, in which a learned potential only chooses the next point. Each energy is then a single point with a search for lower electronic states, magnetic ones included. The values in HSE06-D3(BJ), rev-vdW-DF2, RPBE and ωB97M-V are such single points on r²SCAN+rVV10's structures, and not those methods' own minima or saddles. RPBE has no dispersion term, so can put a state that dispersion binds, as it does a large adsorbed molecule, far too high.", "search": "Paths were searched with the potential PET-MAD (PET-MAD-S 1.6, learned from r²SCAN without spin), with D3(BJ) added. From 1 choice of reacting atoms it relaxed 240 poses with the bonds half made, tried to climb from 1 of them to saddles, and drove the bonds from 30 other starts, and found 30 paths, repeats included. DFT puts this surface lowest with opposed spins on its two bare atoms, but the potential knows no spin and searched on the closed shell's structure, so a radical's route could have been missed. One of the lowest paths was then tried in DFT. A path, or another reaction altogether, may exist.", "zero_point_terms": "They are harmonic, from the vibrations of 12 atoms at and around the reacting bonds, with all the others held. Each is for r²SCAN+rVV10's own states, and needn't suit a method whose value is between others."}, "known_errors": ["This sort of step missed our check against measurements. Against the measured activation energy of acetylene's sticking on Si(001), with zero-point terms added and the lowest of our mechanisms, r²SCAN+rVV10 was 0.50 eV too low (311% of its size). On the same structures the error was 0.48 eV (302%) in HSE06-D3(BJ), 0.41 eV (255%) in rev-vdW-DF2, 0.01 eV (6%) in RPBE. An apparent activation energy of sticking is only a rough measure of the saddle's energy from the gas.", "In 94 random steps of this kind, a second search with two to four times the tries found a path more than 0.1 eV lower, or one with no barrier, in 6, where barriers averaged 1.0 eV. Six slower ones hadn't ended, and neither search can find a mechanism that wasn't among its routes.", "On our structures, mostly of non-metals, VASP's single points repeated 133 of r²SCAN+rVV10's barriers to 0.008 eV on average (1% of their mean size), and 159 reaction energies to 0.012 eV (1%). A finer k-mesh moved such values by under 0.01 eV on average (under 1%), and by 0.17 eV at most.", "Energies are electronic ones, extrapolated to no smearing, with no zero-point, thermal or entropy terms and no spin–orbit coupling. They hold for this slab and coverage, and the slab's size wasn't varied for this case."], "reacting_bonds": {"where_the_product's_search_began": "one N atom bonds to each site", "bonds_to_form": ["N223–C30", "N224–Si50"]}, "outcome": "No path for this step was found, so the barrier is unknown. One search ended thus: “The path has a hump, at which no saddle was found.” The product is the lowest that a separate search with the potential found, relaxed by DFT.", "values": [{"quantity": "barrier", "definition": "No path was found.", "eV": null}, {"quantity": "adsorption energy, with a bond of the step's already formed", "definition": "The energy of the adsorbed complex less that of the reactants apart. In that state Si50–N224 formed already, so the step has begun. Only places near the reacting sites were searched.", "eV": {"r²SCAN+rVV10": -0.54, "HSE06-D3(BJ)": -0.53, "rev-vdW-DF2": -0.7, "RPBE": -0.04}, "agreement": "The slab's 3 methods with dispersion agree on the sign, and span 0.17 eV, or 31% of r²SCAN+rVV10's value. RPBE, without dispersion, has the same sign as r²SCAN+rVV10.", "zero_point_term_to_add_eV": {"r²SCAN+rVV10": 0.09}}, {"quantity": "reaction energy", "definition": "The energy of the surface after the step less that of the reactants apart. It's negative where the step releases energy.", "eV": {"r²SCAN+rVV10": -0.44, "HSE06-D3(BJ)": -0.55, "rev-vdW-DF2": -0.64, "RPBE": 0.07}, "agreement": "The slab's 3 methods with dispersion agree on the sign, and span 0.20 eV, or 45% of r²SCAN+rVV10's value. RPBE, without dispersion, has the opposite sign to r²SCAN+rVV10.", "zero_point_term_to_add_eV": {"r²SCAN+rVV10": 0.08}}], "states": {"about": "All of these are r²SCAN+rVV10's, unless a key names another method. An atom's number is its place in the cell, and a bonded neighbour is any atom within about 1.3 times the sum of the covalent radii, which at a saddle can be a mere contact. Energies count from the surface before the step, with any arriving gas far away. Stiff vibrations are the harmonic ones above 1300 cm⁻¹, of the atoms around the reacting bonds alone. Bader's charges are left out where their basins were doubtful, and on a slab with covalent bonds between like atoms, where their signs can mislead. Löwdin's are on another scale, and are too positive by the electrons that their orbitals miss, as their mean shows. Atoms' moments are Hirshfeld's. A slab's gap and edges are those of the whole thin slab at its k-points, surface states and underside included, so they aren't the material's own. Those points omit Γ, so they can overstate even the slab's gap, and serve only to compare states. Where a molecule has no bound empty level, its LUMO is a state of its box. The dipole is the whole cell's, and is positive where its positive end is on top.", "in_order": [{"state": "the surface before the step", "is": "a minimum", "stiff_vibrations_per_cm": [2176, 2184], "bonded_neighbours_Å": {"C30": "Si46 1.84, Si14 1.84, Si15 1.85", "Si50": "C82 1.88, C86 1.88, C85 1.88"}, "loewdin_charges_e": {"C30": -0.8, "Si50": 0.83, "mean of all atoms": 0.04}, "moments_muB": {"cell": 0.0, "C30": 0.57, "Si50": -0.55}, "gap_eV": {"r²SCAN+rVV10": 1.09, "HSE06-D3(BJ)": 1.58}, "band_edges_from_the_vacuum_eV": {"r²SCAN+rVV10": {"highest_filled": -5.36, "lowest_empty": -4.27}, "HSE06-D3(BJ)": {"highest_filled": -5.56, "lowest_empty": -3.98}}, "dipole_e_Å": -2.43}, {"state": "the arriving gas", "is": "a molecule of N₂", "stiff_vibrations_per_cm": [2432], "bonded_neighbours_Å": {"N223": "N224 1.09", "N224": "N223 1.09"}, "loewdin_charges_e": {"N223": 0.1, "N224": 0.1, "mean of all atoms": 0.1}, "homo_lumo_gap_eV": {"r²SCAN+rVV10": 9.16, "HSE06-D3(BJ)": 10.84}}, {"state": "the adsorbed complex", "is": "a minimum off the path, the lowest that was found with the gas whole, which may lie at another site", "energy_eV": -0.54, "lengths_Å": {"N224–Si50": 1.87, "N223–C30": 2.28}, "stiff_vibrations_per_cm": [1914, 2164, 2173], "bonded_neighbours_Å": {"C30": "Si46 1.82, Si14 1.84, Si15 1.85", "Si50": "C82 1.84, C86 1.85, C85 1.85, N224 1.87", "N223": "N224 1.15", "N224": "N223 1.15, Si50 1.87"}, "loewdin_charges_e": {"C30": -0.92, "Si50": 1.19, "N223": 0.1, "N224": -0.1, "mean of all atoms": 0.04}, "gap_eV": {"r²SCAN+rVV10": 1.83, "HSE06-D3(BJ)": 2.69}, "dipole_e_Å": -2.58}, {"state": "the surface after the step", "is": "a minimum", "energy_eV": -0.44, "lengths_Å": {"N223–C30": 1.61, "N224–Si50": 1.83}, "stiff_vibrations_per_cm": [1502, 2186, 2197], "bonded_neighbours_Å": {"C30": "N223 1.61, Si46 1.86, Si14 1.90, Si15 1.92", "Si50": "N224 1.83, C82 1.85, C86 1.88, C85 1.91", "N223": "N224 1.24, C30 1.61", "N224": "N223 1.24, Si50 1.83"}, "loewdin_charges_e": {"C30": -0.69, "Si50": 1.18, "N223": -0.01, "N224": -0.31, "mean of all atoms": 0.04}, "gap_eV": {"r²SCAN+rVV10": 1.69, "HSE06-D3(BJ)": 2.82}, "band_edges_from_the_vacuum_eV": {"r²SCAN+rVV10": {"highest_filled": -5.11, "lowest_empty": -3.42}, "HSE06-D3(BJ)": {"highest_filled": -5.67, "lowest_empty": -2.85}}, "dipole_e_Å": -2.56}]}, "structures": {"about": "Positions in Å of the reacting groups and the atoms that hold them, with the vacuum along +z. The slab is periodic in its plane, so two bonded atoms may be printed a cell apart. The minima and saddles are r²SCAN+rVV10's.", "the surface before the step": "Si14 3.06 8.79 12.76; Si15 6.15 8.79 12.76; C30 4.61 9.52 12.06; Si46 4.61 9.75 10.24; Si50 3.08 12.41 10.19; C82 3.07 10.63 9.60; C85 1.54 13.32 9.61; C86 4.62 13.32 9.60", "the surface after the step": "Si14 3.03 8.81 12.73; Si15 6.07 8.90 12.74; C30 4.51 9.80 12.05; Si46 4.59 9.74 10.19; Si50 3.15 12.34 10.22; C82 3.06 10.61 9.56; C85 1.59 13.29 9.66; C86 4.63 13.31 9.61; N223 4.13 11.24 12.64; N224 3.54 12.11 11.99"}, "run_times": ["relaxations with the learned potential PET-MAD and D3(BJ) (222 atoms): 46 s on 8 vCPUs (AMD EPYC).", "r²SCAN+rVV10 relaxation in our DFT code, with the learned potential PET-MAD choosing the steps, 10 runs (222 to 224 atoms): 60 to 580 s each on 16 vCPUs (AMD EPYC, Intel Xeon).", "r²SCAN+rVV10 single point in our DFT code, with a search for lower electronic states, 10 runs (222 to 224 atoms): 210 to 490 s each on 16 vCPUs (AMD EPYC, Intel Xeon).", "search for the step's paths with the learned potential PET-MAD and D3(BJ), 2 runs (224 atoms): 564 to 1,696 s each on 16 vCPUs (AMD EPYC).", "r²SCAN+rVV10 relaxation of a molecule in our DFT code, with the learned potential PET-MAD choosing the steps (2 atoms): 23 s on 8 vCPUs (AMD EPYC).", "r²SCAN+rVV10 single point of a molecule in our DFT code, with a search for lower electronic states (2 atoms): 21 s on 8 vCPUs (AMD EPYC).", "r²SCAN+rVV10 search for saddles and their ends in our DFT code, with the learned potential PET-MAD choosing the steps, 2 runs (224 atoms): 7,731 to 11,122 s each on 16 vCPUs (AMD EPYC).", "search for the lowest product with the learned potential PET-MAD and D3(BJ) (224 atoms): 461 s on 16 vCPUs (AMD EPYC).", "rev-vdW-DF2 single point of a molecule in our DFT code, with a search for lower electronic states (2 atoms): 19 s on 8 vCPUs (AMD EPYC).", "RPBE single point of a molecule in our DFT code, with a search for lower electronic states (2 atoms): 11 s on 8 vCPUs (AMD EPYC).", "HSE06-D3(BJ) single point of a molecule in our DFT code, with a search for lower electronic states (2 atoms): 18 s on 8 vCPUs (AMD EPYC).", "rev-vdW-DF2 single point in our DFT code, with a search for lower electronic states, 4 runs (222 to 224 atoms): 115 to 198 s each on 16 vCPUs (AMD EPYC, Intel Xeon).", "RPBE single point in our DFT code, with a search for lower electronic states, 4 runs (222 to 224 atoms): 117 to 183 s each on 16 vCPUs (AMD EPYC).", "HSE06-D3(BJ) single point in our DFT code, with a search for lower electronic states, 4 runs (222 to 224 atoms): 25 to 32 s each on one H200.", "r²SCAN+rVV10 force constants by finite differences in our DFT code, 4 runs (222 to 224 atoms): 1,346 to 3,196 s each on 16 vCPUs (AMD EPYC).", "r²SCAN+rVV10 force constants by finite differences in our DFT code (2 atoms): 45 s on 8 vCPUs (AMD EPYC).", "ωB97M-V single point in our DFT code, with a search for lower electronic states, 2 runs (224 atoms): 100 to 101 s each on one H200."]}